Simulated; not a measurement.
{"formula": "LaGdSi2I2", "space_group": "P3m1", "property": "band gap", "method": {"name": "HSE06, without phonons or spin–orbit coupling", "program": "dft", "known_error": "In our tests HSE06 left no gap in two magnets that are measured to have one of about 1 eV or more."}, "notes": ["The calculation keeps the crystal's symmetry, so it could miss a gap that needs orbitals or charges to order, or atoms to pair.", "The remaining notes are on the crystal's structure and ground state.", "Without a U, r²SCAN+rVV10 can turn an insulating oxide or halide with moments into a metal."], "caution": "The crystal's structure or ground state is in some doubt; see the notes after the results.", "values": {"band_gap_eV": 0.0}, "structure": {"cell": {"a": 4.162, "c": 11.647}, "sites": [["La", "1a", 0, 0, 0], ["Gd", "1a", 0, 0, 0.3405], ["Si", "1b", "1/3", "2/3", 0.1705], ["Si", "1c", "2/3", "1/3", 0.1841], ["I", "1b", "1/3", "2/3", 0.5161], ["I", "1c", "2/3", "1/3", 0.8105]], "relaxed_in": "r²SCAN+rVV10", "starting_structure": "a calculated one from the Open Quantum Materials Database"}, "ground_state": {"method": "r²SCAN+rVV10", "program": "dft", "energy_above_hull_meV_per_atom": 9, "band_gap_eV": 0.0, "band_gap_with_spin_orbit_eV": 0.0, "magnetic_order": "antiferromagnetic", "kind_of_order_is_decided_in_this_method": false}, "notes_on_the_results": {"notes": ["The remaining notes are on the crystal's structure and ground state.", "The crystal's relaxation moved far from the starting structure.", "The magnetic order is undecided, since the lowest states are too close to rank with confidence.", "r²SCAN+rVV10 can choose the wrong magnetic order in a metal."]}, "run_times": {"this_property": ["HSE06 single point with band energies, 2 runs (24 atoms, 25 k-points, bands at 10 k-points, spin-polarised): 6.7 to 8.6 min each on 32 vCPUs (Intel Xeon).", "PBEsol+U single point, 2 runs (24 atoms, 6 k-points, spin-polarised): 45 to 47 s each on 4 vCPUs (Intel Xeon).", "PBEsol+U search for the lowest filling of the orbitals (24 atoms, 6 k-points, spin-polarised, light settings): 7.0 min on 4 vCPUs (Intel Xeon).", "Together these used 8.7 vCPU-hours."]}}